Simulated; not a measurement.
{"series": "Wet etching by acetic acid, with 3 further water molecules: Si–NH₂, with NH₂ or OH on the centre", "what_changes": "the number of OH groups on the centre", "about": "These values are gathered from the members' own records, and the series may have further members that aren't given here. A pair of members is compared in the methods that have both. The methods disagree on it if two put it in opposite orders, each by more than any stated margin, and it's otherwise too close to tell if one is within that margin. Signs are counted likewise. A percentage is null where the mean size is within the margin. Agreement between methods doesn't show that they're right.", "quantities": [{"quantity": "the free-energy barrier at 25 °C, in kJ/mol, as the largest rise from the separate reactants, their complex or an intermediate", "methods_and_checks": ["Each cluster is a free molecule, whose name gives the bond that breaks after a dash, or as atoms 1 and 2 of its SMILES, and one step's rate isn't a film's etch rate. The functionals' values are def2-TZVPD single points by PySCF 2.15.1, in SMD water unless another continuum is named, on B3LYP-D4's structures, which a learned potential proposed, and with B3LYP-D4's vibrations. Any CCSD(T) is Psi4 1.11's DLPNO, with MP2's correction to the basis limit and ωB97M-V's solvation. The separate reactants are the cluster alone, and the etchant with its waters, each at 1 mol/L but for water, which is pure. Every method's barrier is along the path whose top is the lowest found by ωB97M-V, though it may start from a minimum beside that path, and every method's highest free energy is on that same path, which needn't be the lowest by the other methods. These calculations missed their check against measurements. ωB97M-V's barriers are 13 kJ/mol (17%) off on average for molecules in water, and order 49 of 53 clearly different pairs rightly, but its differences are about as far off as the measured ones are large. Against films' etch rates it's 27 kJ/mol (30%) off for Si, Ge and their compounds, and 44 (54%) too low for metals' oxides. It orders only 24 of 35 clear pairs of films rightly, and wrongly makes nitride faster than silica in dilute HF, and Ge slower than Si in H₂O₂."], "members": [{"member": "Si(NH₂)₃–NH₂", "note": "Associative.", "ωB97M-V": 22.7, "PBE0-D3(BJ)": 24.2, "r²SCAN-D4": 23.1, "LC-ωPBE-D3(BJ)": 23.3, "ωB97M-V in C-PCM": 34.5}, {"member": "Si(OH)₃–NH₂", "note": "Associative.", "ωB97M-V": 25.0, "PBE0-D3(BJ)": 32.4, "r²SCAN-D4": 29.4, "LC-ωPBE-D3(BJ)": 33.4, "ωB97M-V in C-PCM": 19.5}], "agreement": {"margin": 4.0, "all methods": {"on_each_member's_sign": {"agree": 2, "disagree": 0}, "on_each_pair's_order": {"agree": 0, "disagree": 1}}, "PBE0-D3(BJ) against ωB97M-V": {"on_each_member's_sign": {"agree": 2, "disagree": 0}, "on_each_pair's_order": {"agree": 0, "disagree": 0, "too_close_to_tell": 1}, "mean_difference": 4.45, "mean_absolute_difference_as_percent_of_the_mean_size": 18.7, "mean_absolute_difference_in_changes_between_members_as_percent_of_their_mean_size": null}, "r²SCAN-D4 against ωB97M-V": {"on_each_member's_sign": {"agree": 2, "disagree": 0}, "on_each_pair's_order": {"agree": 0, "disagree": 0, "too_close_to_tell": 1}, "mean_difference": 2.4, "mean_absolute_difference_as_percent_of_the_mean_size": 10.1, "mean_absolute_difference_in_changes_between_members_as_percent_of_their_mean_size": null}, "LC-ωPBE-D3(BJ) against ωB97M-V": {"on_each_member's_sign": {"agree": 2, "disagree": 0}, "on_each_pair's_order": {"agree": 0, "disagree": 0, "too_close_to_tell": 1}, "mean_difference": 4.5, "mean_absolute_difference_as_percent_of_the_mean_size": 18.9, "mean_absolute_difference_in_changes_between_members_as_percent_of_their_mean_size": null}, "ωB97M-V in C-PCM against ωB97M-V": {"on_each_member's_sign": {"agree": 2, "disagree": 0}, "on_each_pair's_order": {"agree": 0, "disagree": 0, "too_close_to_tell": 1}, "mean_difference": 3.15, "mean_absolute_difference_as_percent_of_the_mean_size": 36.3, "mean_absolute_difference_in_changes_between_members_as_percent_of_their_mean_size": null}}}, {"quantity": "the path's highest free energy above the separate reactants at 25 °C, in kJ/mol", "methods_and_checks": ["Each cluster is a free molecule, whose name gives the bond that breaks after a dash, or as atoms 1 and 2 of its SMILES, and one step's rate isn't a film's etch rate. The functionals' values are def2-TZVPD single points by PySCF 2.15.1, in SMD water unless another continuum is named, on B3LYP-D4's structures, which a learned potential proposed, and with B3LYP-D4's vibrations. Any CCSD(T) is Psi4 1.11's DLPNO, with MP2's correction to the basis limit and ωB97M-V's solvation. The separate reactants are the cluster alone, and the etchant with its waters, each at 1 mol/L but for water, which is pure. Every method's barrier is along the path whose top is the lowest found by ωB97M-V, though it may start from a minimum beside that path, and every method's highest free energy is on that same path, which needn't be the lowest by the other methods. These calculations missed their check against measurements. ωB97M-V's barriers are 13 kJ/mol (17%) off on average for molecules in water, and order 49 of 53 clearly different pairs rightly, but its differences are about as far off as the measured ones are large. Against films' etch rates it's 27 kJ/mol (30%) off for Si, Ge and their compounds, and 44 (54%) too low for metals' oxides. It orders only 24 of 35 clear pairs of films rightly, and wrongly makes nitride faster than silica in dilute HF, and Ge slower than Si in H₂O₂."], "members": [{"member": "Si(NH₂)₃–NH₂", "ωB97M-V": 22.7, "PBE0-D3(BJ)": 16.3, "r²SCAN-D4": 13.5, "LC-ωPBE-D3(BJ)": 20.4, "ωB97M-V in C-PCM": 34.5}, {"member": "Si(OH)₃–NH₂", "ωB97M-V": 17.6, "PBE0-D3(BJ)": 17.7, "r²SCAN-D4": 8.1, "LC-ωPBE-D3(BJ)": 18.8, "ωB97M-V in C-PCM": 19.5}], "agreement": {"margin": 4.0, "all methods": {"on_each_member's_sign": {"agree": 2, "disagree": 0}, "on_each_pair's_order": {"agree": 0, "disagree": 0, "too_close_to_tell": 1}}, "PBE0-D3(BJ) against ωB97M-V": {"on_each_member's_sign": {"agree": 2, "disagree": 0}, "on_each_pair's_order": {"agree": 0, "disagree": 0, "too_close_to_tell": 1}, "mean_difference": -3.15, "mean_absolute_difference_as_percent_of_the_mean_size": 16.1, "mean_absolute_difference_in_changes_between_members_as_percent_of_their_mean_size": 127.5}, "r²SCAN-D4 against ωB97M-V": {"on_each_member's_sign": {"agree": 2, "disagree": 0}, "on_each_pair's_order": {"agree": 1, "disagree": 0}, "mean_difference": -9.35, "mean_absolute_difference_as_percent_of_the_mean_size": 46.4, "mean_absolute_difference_in_changes_between_members_as_percent_of_their_mean_size": 5.9}, "LC-ωPBE-D3(BJ) against ωB97M-V": {"on_each_member's_sign": {"agree": 2, "disagree": 0}, "on_each_pair's_order": {"agree": 0, "disagree": 0, "too_close_to_tell": 1}, "mean_difference": -0.55, "mean_absolute_difference_as_percent_of_the_mean_size": 8.7, "mean_absolute_difference_in_changes_between_members_as_percent_of_their_mean_size": 68.6}, "ωB97M-V in C-PCM against ωB97M-V": {"on_each_member's_sign": {"agree": 2, "disagree": 0}, "on_each_pair's_order": {"agree": 1, "disagree": 0}, "mean_difference": 6.85, "mean_absolute_difference_as_percent_of_the_mean_size": 34.0, "mean_absolute_difference_in_changes_between_members_as_percent_of_their_mean_size": 194.1}}}, {"quantity": "the free energy of the whole reaction with the neutral reagent, between separate molecules with no explicit water at 25 °C, in kJ/mol", "methods_and_checks": ["Each cluster is a free molecule, whose name gives the bond that breaks after a dash, or as atoms 1 and 2 of its SMILES, and one step's rate isn't a film's etch rate. The functionals' values are def2-TZVPD single points by PySCF 2.15.1, in SMD water unless another continuum is named, on B3LYP-D4's structures, which a learned potential proposed, and with B3LYP-D4's vibrations. Any CCSD(T) is Psi4 1.11's DLPNO, with MP2's correction to the basis limit and ωB97M-V's solvation. The separate reactants are the cluster alone, and the etchant with its waters, each at 1 mol/L but for water, which is pure.", "Against eight measured equilibria, ωB97M-V's net reactions are 28 kJ/mol (109%) too favourable for the four in which HF replaces a borate's OH, and 6 (47%) off on average for the rest."], "members": [{"member": "Si(NH₂)₃–NH₂", "ωB97M-V": -38.4, "PBE0-D3(BJ)": -35.1, "r²SCAN-D4": -39.4, "LC-ωPBE-D3(BJ)": -36.8, "CCSD(T)": -36.7, "ωB97M-V in C-PCM": -40.1}, {"member": "Si(OH)₃–NH₂", "ωB97M-V": -21.1, "PBE0-D3(BJ)": -17.3, "r²SCAN-D4": -22.6, "LC-ωPBE-D3(BJ)": -17.1, "CCSD(T)": -22.3, "ωB97M-V in C-PCM": -26.8}], "agreement": {"margin": 4.0, "all methods": {"on_each_member's_sign": {"agree": 2, "disagree": 0}, "on_each_pair's_order": {"agree": 1, "disagree": 0}}, "PBE0-D3(BJ) against ωB97M-V": {"on_each_member's_sign": {"agree": 2, "disagree": 0}, "on_each_pair's_order": {"agree": 1, "disagree": 0}, "mean_difference": 3.55, "mean_absolute_difference_as_percent_of_the_mean_size": 11.9, "mean_absolute_difference_in_changes_between_members_as_percent_of_their_mean_size": 2.9}, "r²SCAN-D4 against ωB97M-V": {"on_each_member's_sign": {"agree": 2, "disagree": 0}, "on_each_pair's_order": {"agree": 1, "disagree": 0}, "mean_difference": -1.25, "mean_absolute_difference_as_percent_of_the_mean_size": 4.2, "mean_absolute_difference_in_changes_between_members_as_percent_of_their_mean_size": 2.9}, "LC-ωPBE-D3(BJ) against ωB97M-V": {"on_each_member's_sign": {"agree": 2, "disagree": 0}, "on_each_pair's_order": {"agree": 1, "disagree": 0}, "mean_difference": 2.8, "mean_absolute_difference_as_percent_of_the_mean_size": 9.4, "mean_absolute_difference_in_changes_between_members_as_percent_of_their_mean_size": 13.9}, "CCSD(T) against ωB97M-V": {"on_each_member's_sign": {"agree": 2, "disagree": 0}, "on_each_pair's_order": {"agree": 1, "disagree": 0}, "mean_difference": 0.25, "mean_absolute_difference_as_percent_of_the_mean_size": 4.9, "mean_absolute_difference_in_changes_between_members_as_percent_of_their_mean_size": 16.8}, "ωB97M-V in C-PCM against ωB97M-V": {"on_each_member's_sign": {"agree": 2, "disagree": 0}, "on_each_pair's_order": {"agree": 1, "disagree": 0}, "mean_difference": -3.7, "mean_absolute_difference_as_percent_of_the_mean_size": 12.4, "mean_absolute_difference_in_changes_between_members_as_percent_of_their_mean_size": 23.1}}}]}